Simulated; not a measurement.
{"formula": "LaNiZnSn2", "space_group": "P4/nmm", "property": "phonon-limited electrical resistivity", "method": {"name": "Harmonic phonons and their coupling to the electrons by linear response in r²SCAN, without spin–orbit coupling, and then the Boltzmann equation, whose result our own script scales to the converged plasma energy", "program": "dft", "known_error": "In our tests it gave 0.35 to 1.6 times the measured resistivities of 37 compounds, and typically 0.85 times."}, "notes": ["The mesh of phonons stands for a supercell 13 Å wide. The electrons' smearing of 0.4 eV, with which the phonons were calculated, can hide a weak charge-density wave. For the sums over the Fermi surface, the phonons and their coupling were interpolated onto a much denser mesh.", "The resistivity that is given without an axis is the inverse of the conductivity's mean over directions, the mean free path is a mean too, and the plasma energy a root mean square.", "In our tests on 20 superconductors, λ in r²SCAN was typically 1.5 times the value inferred from experiment."], "caution": "Some of these results are doubtful; see the notes after them.", "structure": {"origin_choice": 2, "cell": {"a": 4.503, "c": 10.64}, "sites": [["La", "2c", 0.25, 0.25, 0.2581], ["Ni", "2c", 0.25, 0.25, 0.6169], ["Zn", "2a", 0.75, 0.25, 0], ["Sn", "2b", 0.75, 0.25, 0.5], ["Sn", "2c", 0.25, 0.25, 0.8519]], "relaxed_in": "r²SCAN", "starting_structure": "a guess, made by putting other elements into another crystal's structure, and relaxing or resizing it with learned potentials"}, "values": {"resistivity_300K_microohm_cm": 22, "resistivity_by_axis_300K_microohm_cm": {"a": 16, "c": 59}, "resistivity_rise_300K_percent_per_K": 0.35, "resistivity_77K_microohm_cm": 4.3, "resistivity_of_8nm_wire_along_best_of_three_axes_300K_microohm_cm": 36, "current_weighted_mean_free_path_300K_nm": 9.9, "drude_lifetime_300K_fs": 14, "electronic_thermal_conductivity_by_wiedemann_franz_300K_W_per_m_K": 34, "plasma_energy_eV": 4.1, "plasma_energy_by_axis_eV": {"a": 4.7, "c": 2.6}, "root_mean_square_fermi_speed_1e6_m_per_s": 0.62, "states_of_both_spins_at_fermi_level_per_eV_per_atom": 0.36, "electron_phonon_coupling_lambda": 0.33, "transport_electron_phonon_coupling": 0.31, "phonon_energy_below_which_half_of_the_transport_coupling_lies_meV": 11, "phonon_energy_below_which_half_of_the_resistivity_at_77K_lies_meV": 9.3}, "ground_state": {"method": "r²SCAN", "program": "dft", "energy_above_hull_meV_per_atom": 1, "magnetic_order": "none"}, "notes_on_the_results": {"notes": ["In μΩ cm, the resistivity is 1207 times the transport coupling, λ_tr, over the square of the plasma energy in eV, times 0.98 for how fully 300 K excites the phonons, and times 0.97 for the rest: the current favours the states that scatter least, and the bands change within kT of the Fermi level. The rise with temperature and the value at 77 K are by Ziman's formula, which at 77 K lay 10 to 80% above the full Boltzmann equation in our tests.", "The wire is a square one along a, the best of three directions at right angles, whose walls scatter every electron diffusely. Wires in other directions may differ: in our two tests on cubic metals, they gave up to 7% more in NiAl, and about twice as much in ReO₃.", "The mean free path isn't scaled to the converged plasma energy, and its convergence with the mesh for the Fermi surface wasn't checked. With an eighth of the points on the mesh for the Fermi surface, the resistivity comes out within 1%, and the wire's differs by 1%. The full mesh's density of states is within 3% of the converged one. The phonons' own mesh wasn't refined. At q = (0, 0, 0.5), q = (0.5, 0, 0.5) and q = (0.5, 0.5, 0.5) in the reciprocal axes of the cell that is given, where a distortion would double the primitive cell, the phonons are merely interpolated, so an instability there could be missed."]}, "run_times": {"this_property": ["r²SCAN single point, 2 runs (10 atoms): 10 s (75 k-points) and 10 s (384 k-points) on 4 vCPUs.", "r²SCAN relaxation (10 atoms, 192 k-points, 5 steps): 10 s on 16 vCPUs (Intel Xeon).", "r²SCAN DFPT electron–phonon coupling with its ground state, Boltzmann resistivity and Eliashberg equations (10 atoms, 216 k-points, 8-point q-mesh, 4,096-point fine k- and q-mesh): 43 min on 60 vCPUs (Intel Xeon).", "Together these used 43 vCPU-hours."]}}